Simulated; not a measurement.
{"property": "hyperfine couplings of a paramagnetic defect, as ESR and ENDOR would see them", "host": "silicon", "formula": "Si", "defect": "Mg on a site of Si", "symbol": "Mg_Si", "charge": 0, "spin_S": "1", "method": "Every coupling is calculated by DFT, and not measured, in the plane-wave PAW program VASP 6.6.1 (a patched build), with the tensors as in Szász, Hornos, Marsman and Gali (Phys. Rev. B 88, 075202). Each is under its method's name: the screened hybrid HSE06; DD-PBE0, an unscreened hybrid with a share of 1/ε∞ = 0.089 of exact exchange (with ε∞ from HSE06 in our DFT code); the meta-GGA r²SCAN; or the GGA PBEsol. With less exact exchange a trapped carrier tends to spread further. The cell has 216 sites, on r²SCAN's lattice from our DFT code, with the Γ point alone, a cutoff of 405 eV and the PAW files Mg_pv and Si_GW. The starting structure and the spin came from an earlier search over sites, shapes and spins, in r²SCAN and HSE06 in our DFT code. HSE06 relaxed it at that spin, aiming at forces under 0.05 eV/Å. Each method was then made self-consistent at that one structure and spin, from HSE06's orbitals. To show the one k-point's error, which is probably smaller in the hybrids, PBEsol was also run on a 2×2×2 Monkhorst–Pack mesh. It leaves out the frozen core's polarisation at Mg and Si. The calculation is scalar-relativistic, with no spin–orbit coupling, and so has no g shift and no orbital term. It has no vibrations either. Nuclear spins, moments and abundances are from EasySpin's table, after Stone (IAEA INDC(NDS)-0658 and 0650).", "lab_check": "For nuclei other than transition-metal guests' own, the method passed its check against 73 measured couplings of 45 centres: HSE06's median error in a coupling's size was 7%, with 65 within 30%. DD-PBE0's was 7%, r²SCAN's 10% and PBEsol's 19%. HSE06's median error in 16 measured quadrupole couplings' sizes was 8%, and 58 of 71 centres had the point group of their source's model. Signs weren't checked, and many of the measured values were read from abstracts or from others' tables. Another 8 measured centres have no finished calculation.", "known_error": "In tests in HSE06 on a few centres, the largest coupling of the atom with the most spin changed by up to 7% in a cell twice as large (5 centres, in SiC, AlN, Si₃N₄ and HfO₂), by up to 3% with a higher cutoff and finer grids (9 centres), and by under 1% when relaxed further (10). In the first two of those tests, weaker couplings changed by up to 11% and 6%. All of those were at the Γ point. For five more centres in smaller cells of InGaZnO₄, In₂O₃ and ZnO, three of them at a mean-value point, the higher cutoff and finer grids changed none by over 4%. In narrower gaps the spin reaches further, and the errors are larger: for Se⁺ in Si, in PBEsol, 512 sites on a mesh changed the nearest Si's coupling by about 20%, and a weaker one by over a factor of two. Each PAW file was tested on a few small radicals or free ions, against all-electron X2C in PySCF in the same functional, with the coupling's operator by our own code. Each isotope below has VASP's error in a for the worst test with s-like spin, and for the worst with pure p or d spin, whose a comes from polarisation alone, where there was such a test. Those errors are percentages of the all-electron HSE06 value, and a positive one lies on the side away from zero. With p or d spin, much of r²SCAN's and PBEsol's difference from HSE06 in a is this error in the core's treatment, so b and the atoms' spins compare the functionals more fairly. The field gradients weren't tested in that way. Quadrupole couplings of B, Zn, Ga, Ge and In may be somewhat off. Searching 47 defects again, with three times the random moves, found a state that was over 0.1 eV lower at 5 of their 154 stable charges (3%), all in oxides.", "definitions": "Couplings are for H = S·A·I, with the state's whole spin S, and include the sign of the isotope's magnetic moment. The isotropic part a is the contact term. The axial part b is half of the dipolar principal value of largest size, so an axial tensor has a + 2b along its axis and a − b across it. At g = 2, 28.0 MHz splits a line by 1 mT. Vzz is the electric field gradient's principal value of largest size, and η is |Vxx − Vyy|/|Vzz|. In the methods other than HSE06, b and Vzz are from the principal values whose axes lie nearest to HSE06's. An atom's spin is the net spin, in electrons, of all the space that is nearer to it than to any other atom, so a vacancy's is shared among its neighbours. The parts by angular momentum are those within its PAW sphere, which misses much of a diffuse orbital and can take in some of a neighbour's. Places are in Å from the defect's middle. They and the axes are in the Cartesian frame of the primitive cell below. A small v is a vacancy.", "structure_in_HSE06": {"in_words": "One Mg lies on a 4-fold site of Si, with 4 Si at 2.49 to 2.61 Å.", "atoms_as_element_x_y_z_spin": ["Mg 0.00 0.00 0.00 0.23", "Si 1.45 1.45 -1.41 0.01", "Si -1.51 -1.52 -1.44 0.30", "Si -1.51 1.46 1.54 0.30", "Si 1.47 -1.51 1.55 0.30"]}, "spin_on_all_atoms_by_element": {"HSE06": {"Mg": 0.23, "Si": 1.77}, "DD-PBE0": {"Mg": 0.2, "Si": 1.8}, "r²SCAN": {"Mg": 0.2, "Si": 1.8}, "PBEsol": {"Mg": 0.17, "Si": 1.83}, "PBEsol on the mesh": {"Mg": 0.19, "Si": 1.81}}, "isotopes": {"²⁵Mg": {"I": "5/2", "γ/2π_MHz/T": -2.608, "Q_barn": 0.199, "natural_abundance_percent": 10.0, "tests_on_radicals": {"with s-like spin": {"all_electron_a_in_HSE06_MHz": -177, "VASP's_error_percent": {"HSE06": 0, "r²SCAN": -6, "PBEsol": 0}}, "VASP's_error_in_b_in_HSE06_percent": 1}}, "²⁹Si": {"I": "1/2", "γ/2π_MHz/T": -8.465, "natural_abundance_percent": 4.6832, "tests_on_radicals": {"with s-like spin": {"all_electron_a_in_HSE06_MHz": -416, "VASP's_error_percent": {"HSE06": 1, "r²SCAN": -5, "PBEsol": 2}}, "with pure p spin": {"all_electron_a_in_HSE06_MHz": -145, "VASP's_error_percent": {"HSE06": 3, "r²SCAN": -15, "PBEsol": 8}}, "VASP's_error_in_b_in_HSE06_percent": -1}}}, "about_the_shells": "No symmetry was imposed on the runs. The approximate point group has those of the crystal's operations that keep the nearby atoms within 0.07 Å (0.2 Å in a flexible network, if its bonds match), and the main spins and their couplings within 15%, in HSE06 or on a mesh if one was run. Spins and tensors are averaged over it, since the supercell and its k-point often have less symmetry than the defect. Where they split like nuclei by more than that, the group found is too low. A shell is the nuclei of one element that lie about as far from the defect's middle and whose principal values match within about 5% of the largest, by symmetry or by chance. Its values are their mean, and its place, neighbours and axis are those of one of them. Only the defect's own atoms, those with the most spin and the most strongly coupled are given, and none that lies nearly as close to the defect's image in the next cell. The values are for one frozen structure, whose spin can be gathered on fewer atoms than ESR finds. A real centre that hops or tunnels between like distortions shows their average, and one on another of the host's sites may differ.", "approximate_point_group": "C3v", "shells": [{"nucleus": "²⁵Mg", "count": 1, "role": "the defect's own", "caution": "Some of these results are doubtful; see the notes after them.", "place_Å": "0.00 0.00 0.00", "from_the_nearest_atom_with_the_most_spin_Å": 2.58, "neighbours": "4 Si at 2.49 to 2.61 Å", "spin_on_each_atom": {"HSE06": 0.226, "DD-PBE0": 0.2, "r²SCAN": 0.202, "PBEsol": 0.166, "PBEsol on the mesh": 0.192}, "spin_in_its_sphere_in_HSE06": {"s": -0.003, "p": 0.038, "d": 0.007}, "isotropic_a_MHz": {"HSE06": 4.74, "DD-PBE0": 2.6, "r²SCAN": 0.27, "PBEsol": -0.15, "PBEsol on the mesh": -0.01}, "axial_b_MHz": {"HSE06": 1.67, "DD-PBE0": 1.41, "r²SCAN": 1.43, "PBEsol": 1.1, "PBEsol on the mesh": 0.53}, "principal_values_in_HSE06_MHz": [8.07, 3.07, 3.07], "axis_of_b_in_HSE06": "0.58 0.58 -0.58", "quadrupole_coupling_eQVzz/h_MHz": {"HSE06": -13.5, "DD-PBE0": -11.7, "r²SCAN": -11.6, "PBEsol": -9.64, "PBEsol on the mesh": -6.19}, "η_in_HSE06": 0.0, "notes_on_the_results": {"caution": ["Between the one k-point and the mesh, PBEsol differs by over a third in this shell's quadrupole coupling, so every method is rough there."]}}, {"nucleus": "²⁹Si", "count": 3, "role": "the one with the most spin in HSE06", "place_Å": "1.47 -1.51 1.55", "neighbours": "3 Si at 2.32 to 2.33 Å and 1 Mg at 2.61 Å", "spin_on_each_atom": {"HSE06": 0.301, "DD-PBE0": 0.261, "r²SCAN": 0.264, "PBEsol": 0.213, "PBEsol on the mesh": 0.203}, "spin_in_its_sphere_in_HSE06": {"s": 0.011, "p": 0.121, "d": 0.002}, "isotropic_a_MHz": {"HSE06": -36.6, "DD-PBE0": -28.3, "r²SCAN": -39.2, "PBEsol": -25.8, "PBEsol on the mesh": -23.5}, "axial_b_MHz": {"HSE06": -19.3, "DD-PBE0": -16.5, "r²SCAN": -16.6, "PBEsol": -13.1, "PBEsol on the mesh": -12.4}, "principal_values_in_HSE06_MHz": [-75.1, -17.7, -17.0], "axis_of_b_in_HSE06": "0.62 -0.55 0.55"}, {"nucleus": "²⁹Si", "count": 6, "place_Å": "-4.09 -1.36 -4.06", "from_the_nearest_atom_with_the_most_spin_Å": 3.69, "neighbours": "4 Si at 2.35 to 2.36 Å", "spin_on_each_atom": {"HSE06": 0.034, "DD-PBE0": 0.033, "r²SCAN": 0.033, "PBEsol": 0.031, "PBEsol on the mesh": 0.028}, "spin_in_its_sphere_in_HSE06": {"s": 0.002, "p": 0.014, "d": 0.001}, "isotropic_a_MHz": {"HSE06": -7.41, "DD-PBE0": -6.4, "r²SCAN": -8.49, "PBEsol": -5.97, "PBEsol on the mesh": -6.04}, "axial_b_MHz": {"HSE06": -2.4, "DD-PBE0": -2.29, "r²SCAN": -2.31, "PBEsol": -2.02, "PBEsol on the mesh": -1.82}, "principal_values_in_HSE06_MHz": [-12.2, -5.12, -4.9], "axis_of_b_in_HSE06": "0.61 0.49 0.63"}, {"nucleus": "²⁹Si", "count": 3, "place_Å": "-4.11 1.36 4.15", "from_the_nearest_atom_with_the_most_spin_Å": 3.69, "neighbours": "4 Si at 2.34 to 2.36 Å", "spin_on_each_atom": {"HSE06": 0.026, "DD-PBE0": 0.026, "r²SCAN": 0.026, "PBEsol": 0.024, "PBEsol on the mesh": 0.025}, "spin_in_its_sphere_in_HSE06": {"s": 0.002, "p": 0.011, "d": 0.001}, "isotropic_a_MHz": {"HSE06": -6.0, "DD-PBE0": -5.48, "r²SCAN": -7.03, "PBEsol": -5.47, "PBEsol on the mesh": -4.72}, "axial_b_MHz": {"HSE06": -1.92, "DD-PBE0": -1.88, "r²SCAN": -1.92, "PBEsol": -1.69, "PBEsol on the mesh": -1.7}, "principal_values_in_HSE06_MHz": [-9.85, -4.17, -4.0], "axis_of_b_in_HSE06": "0.58 -0.56 -0.58"}, {"nucleus": "²⁹Si", "count": 1, "caution": "Some of these results are doubtful; see the notes after them.", "place_Å": "1.45 1.45 -1.41", "from_the_nearest_atom_with_the_most_spin_Å": 4.18, "neighbours": "3 Si at 2.33 Å and 1 Mg at 2.49 Å", "spin_on_each_atom": {"HSE06": 0.007, "DD-PBE0": 0.011, "r²SCAN": 0.01, "PBEsol": 0.014, "PBEsol on the mesh": 0.088}, "spin_in_its_sphere_in_HSE06": {"s": -0.001, "p": 0.002, "d": 0.002}, "isotropic_a_MHz": {"HSE06": 6.67, "DD-PBE0": 5.28, "r²SCAN": 2.97, "PBEsol": 3.95, "PBEsol on the mesh": -9.97}, "axial_b_MHz": {"HSE06": 0.32, "DD-PBE0": 0.38, "r²SCAN": 0.36, "PBEsol": 0.44, "PBEsol on the mesh": -5.01}, "principal_values_in_HSE06_MHz": [7.32, 6.35, 6.35], "axis_of_b_in_HSE06": "0.58 0.58 -0.58", "notes_on_the_results": {"caution": ["Between the one k-point and the mesh, PBEsol differs by over a third in this shell's largest hyperfine coupling, so every method is rough there."]}}, {"nucleus": "²⁹Si", "count": 6, "place_Å": "-5.45 0.01 -5.42", "from_the_nearest_atom_with_the_most_spin_Å": 5.81, "neighbours": "4 Si at 2.35 to 2.36 Å", "spin_on_each_atom": {"HSE06": 0.015, "DD-PBE0": 0.016, "r²SCAN": 0.016, "PBEsol": 0.016, "PBEsol on the mesh": 0.013}, "spin_in_its_sphere_in_HSE06": {"s": 0.001, "p": 0.006, "d": 0.001}, "isotropic_a_MHz": {"HSE06": -2.9, "DD-PBE0": -2.68, "r²SCAN": -3.66, "PBEsol": -2.95, "PBEsol on the mesh": -3.1}, "axial_b_MHz": {"HSE06": -1.13, "DD-PBE0": -1.16, "r²SCAN": -1.18, "PBEsol": -1.15, "PBEsol on the mesh": -0.81}, "principal_values_in_HSE06_MHz": [-5.16, -1.85, -1.68], "axis_of_b_in_HSE06": "0.67 -0.31 0.68"}, {"nucleus": "²⁹Si", "count": 3, "place_Å": "-0.01 -2.77 2.80", "from_the_nearest_atom_with_the_most_spin_Å": 2.32, "neighbours": "4 Si at 2.32 to 2.36 Å", "spin_on_each_atom": {"HSE06": 0.012, "DD-PBE0": 0.014, "r²SCAN": 0.011, "PBEsol": 0.016, "PBEsol on the mesh": 0.02}, "spin_in_its_sphere_in_HSE06": {"s": -0.001, "p": 0.002, "d": 0.003}, "isotropic_a_MHz": {"HSE06": 3.47, "DD-PBE0": 2.64, "r²SCAN": 2.06, "PBEsol": 1.66, "PBEsol on the mesh": 0.84}, "axial_b_MHz": {"HSE06": -0.83, "DD-PBE0": -0.86, "r²SCAN": -0.86, "PBEsol": -0.81, "PBEsol on the mesh": -0.95}, "principal_values_in_HSE06_MHz": [4.77, 3.84, 1.81], "axis_of_b_in_HSE06": "0.24 -0.69 0.69"}, {"nucleus": "²⁹Si", "count": 3, "place_Å": "-5.46 -0.01 5.50", "from_the_nearest_atom_with_the_most_spin_Å": 5.78, "neighbours": "4 Si at 2.34 to 2.36 Å", "spin_on_each_atom": {"HSE06": 0.009, "DD-PBE0": 0.009, "r²SCAN": 0.009, "PBEsol": 0.009, "PBEsol on the mesh": 0.011}, "spin_in_its_sphere_in_HSE06": {"p": 0.003}, "isotropic_a_MHz": {"HSE06": -1.86, "DD-PBE0": -1.75, "r²SCAN": -2.01, "PBEsol": -1.79, "PBEsol on the mesh": -1.71}, "axial_b_MHz": {"HSE06": -0.61, "DD-PBE0": -0.6, "r²SCAN": -0.6, "PBEsol": -0.56, "PBEsol on the mesh": -0.76}, "principal_values_in_HSE06_MHz": [-3.08, -1.33, -1.16], "axis_of_b_in_HSE06": "0.66 0.36 -0.66"}], "zero_field_splitting": {"about": "It's for H = D(Sz² − S(S+1)/3) + E(Sx² − Sy²), and has only the electrons' magnetic dipole interaction, in one spin-polarised determinant. That leaves out spin–orbit coupling, which matters beside heavier atoms, or where two spins share one atom or a diatomic. It isn't corrected for spin contamination, which can change it by tens of per cent. A D or an E under about 150 MHz can be wholly the supercell's, and where E is near D/3, D's sign means little. Unless symmetry makes it zero, a small E beside a large D is rough, and is given only as a bound. It missed its check against 8 measured centres in diamond, SiC and h-BN: HSE06's median error in D's size was 42%, with 6 too large, and PBEsol's was 23%.", "D_MHz": {"HSE06": 513, "DD-PBE0": 436, "r²SCAN": 426, "PBEsol": 357}, "size_of_E_MHz": {"HSE06": 0, "DD-PBE0": 0, "r²SCAN": 0, "PBEsol": 0}, "axis_in_HSE06": "0.58 0.58 -0.58"}, "agreement_between_methods": {"about": "Each is against HSE06. The overlap is 1 − Σ|s − s′|/Σ(|s| + |s′|) over all atoms, and is 1 where their spins are the same. The counts and the mean are over the shells above that have a principal value of 5 MHz or more in HSE06, and the mean is of the changes' sizes, in the principal value whose axis lies nearest to that of HSE06's largest.", "DD-PBE0": {"overlap_of_the_atoms'_spins": 0.93, "shells_with_the_same_sign_of_a": "6 of 6", "same_strongest_shell": true, "mean_change_in_the_largest_principal_value_percent": 15}, "r²SCAN": {"overlap_of_the_atoms'_spins": 0.92, "shells_with_the_same_sign_of_a": "6 of 6", "same_strongest_shell": true, "mean_change_in_the_largest_principal_value_percent": 25}, "PBEsol": {"overlap_of_the_atoms'_spins": 0.83, "shells_with_the_same_sign_of_a": "5 of 6", "same_strongest_shell": true, "mean_change_in_the_largest_principal_value_percent": 28}}, "host_crystal": {"space_group": "Fd-3m", "primitive_cell_Å": ["0.0000 2.7221 -2.7221", "-2.7221 -2.7221 0.0000", "0.0000 2.7221 2.7221"], "supercell_matrix": [[-3, -6, -3], [-3, 0, 3], [-3, 0, -3]], "nearest_image_Å": 16.3}, "run_times": ["a rough start in PBEsol or PBEsol+U, an HSE06 relaxation, and the couplings in HSE06 and then in the three other methods, and in PBEsol on a mesh, in VASP (216 atoms): 7,726 s on 32 vCPUs (AMD EPYC)."]}